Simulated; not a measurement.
{"formula": "Rb3BaBi(P2O7)2", "space_group": "P2_1", "property": "band gap under pressure", "method": {"name": "r²SCAN, from cells of slightly less and more volume with the shape and atoms relaxed, at 0 K", "program": "dft", "known_error": "In our tests of r²SCAN on nine mostly stiff crystals without moments, the gap's dE/d ln V was on average 1.0 eV from the measured one and its dE/dP 7 meV per GPa, though a soft crystal's error per GPa can be many times that."}, "notes": ["The slopes leave out spin–orbit coupling, which can change them.", "The remaining notes are on the crystal's structure and ground state.", "With spin–orbit coupling a gap in r²SCAN is usually too narrow, so it needn't be nearer the real one than the gap without."], "caution": "The crystal's structure or ground state is in some doubt; see the notes after the results.", "values": {"gap_slope_with_pressure_meV_per_GPa": 70.6, "gap_slope_with_log_volume_eV": -2.49, "least_direct_gap_slope_with_log_volume_eV": -2.86, "hydrostatic_bulk_modulus_GPa": 35.2}, "structure": {"cell": {"a": 8.928, "b": 9.922, "c": 9.114, "beta": 106.67}, "sites": [["Rb", "2a", 0.0164, 0, 0.2389], ["Rb", "2a", 0.1852, 0.052, 0.7967], ["Rb", "2a", 0.3219, 0.661, 0.1907], ["Ba", "2a", 0.2552, 0.3268, 0.4782], ["Bi", "2a", 0.5014, 0.6379, 0.7731], ["P", "2a", 0.1265, 0.3092, 0.0889], ["P", "2a", 0.178, 0.7068, 0.5615], ["P", "2a", 0.368, 0.3694, 0.9334], ["P", "2a", 0.3807, 0.93, 0.5228], ["O", "2a", -0.0037, 0.7608, 0.0506], ["O", "2a", 0.0036, 0.6903, 0.5092], ["O", "2a", 0.0765, 0.4019, 0.1972], ["O", "2a", 0.2106, 0.8585, 0.507], ["O", "2a", 0.2285, 0.193, 0.1785], ["O", "2a", 0.2466, 0.7062, 0.7381], ["O", "2a", 0.248, 0.4073, 0.0293], ["O", "2a", 0.2721, 0.6087, 0.4948], ["O", "2a", 0.2743, 0.3526, 0.7686], ["O", "2a", 0.3578, 0.0752, 0.5603], ["O", "2a", 0.4175, 0.9098, 0.3714], ["O", "2a", 0.4497, 0.2386, 0.0016], ["O", "2a", 0.484, 0.4855, 0.9608], ["O", "2a", 0.4999, 0.3553, 0.3468]], "relaxed_in": "r²SCAN", "starting_structure": "a measured one from the Crystallography Open Database"}, "ground_state": {"method": "r²SCAN", "program": "dft", "energy_above_hull_meV_per_atom": 0, "band_gap_eV": 5.44, "band_gap_with_spin_orbit_eV": 4.23, "magnetic_order": "none"}, "notes_on_the_results": {"notes": ["With 2% less and more volume (steps of 0.02 in ln V), and the shape and atoms relaxed, the pressure changes by +0.75 and −0.66 GPa, which is a bulk modulus of 35.2 GPa. Each 1% of volume changes a by 0.40%, b by 0.19% and c by 0.41%, and the angles too.", "The r²SCAN gap changes by +51 meV when squeezed and by −48 meV when stretched, so dE/d ln V is −2.49 eV and dE/dP is 70.6 meV per GPa.", "The least direct gap changes by +55 meV when squeezed and by −59 meV when stretched, so its dE/d ln V is −2.86 eV and its dE/dP is 81.1 meV per GPa.", "The remaining notes are on the crystal's structure and ground state.", "The ground state's band edges weren't searched for again with spin–orbit coupling, so its gap with that may be too wide.", "Without spin–orbit coupling, a wide gap in r²SCAN of an oxide of Bi is typically within about 10% of the measured edge of absorption."]}, "run_times": {"this_property": ["r²SCAN relaxation in a fixed cell, 7 runs (46 atoms, 48 k-points): from 1.8 min (4 steps) to 5.8 min (9 steps) on 16 vCPUs (Intel Xeon), summing to 24 min.", "r²SCAN single point with band energies, 3 runs (46 atoms, 16 k-points): from 94 s (bands at 58 k-points) to 2.5 min (bands at 50 k-points) on 16 vCPUs (Intel Xeon), summing to 5.9 min.", "Together these used 8.1 vCPU-hours."]}}